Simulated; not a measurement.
{"formula": "ScZrPdCu", "space_group": "F-43m", "property": "relaxed structure and formation energy", "method": {"name": "r²SCAN", "program": "dft", "known_error": "On alloys and other crystals with few anions or none in our tests, it missed measured formation enthalpies by 0.05 eV per atom and volumes by 1.5% on average. Its competing phases and elements may have used any of our builds. Put on one zero, their energies agreed within 0.13 meV per atom in nine of ten, but about one magnetic run in fifty ended in another state."}, "notes": ["A learned potential took the relaxation's first steps, and DFT finished it. No distortion of lower symmetry was looked for, except any that an order of spins or orbitals brings, so the crystal may be unstable against one.", "The hull is built from a list of measured and predicted phases of these elements, in the same method. Most of those were relaxed by a learned potential and then loosely by DFT, which in a few left the potential's cell as it was.", "In our tests the cohesive energies of 22 transition metals missed by 0.4 eV per atom on average, and a compound carries its elements' errors in proportion.", "The states at the Fermi level are averaged over about 0.1 eV.", "Our list of phases has no other structure of this formula, so none was compared."], "structure": {"cell": {"a": 6.577}, "sites": [["Sc", "4a", 0, 0, 0], ["Zr", "4b", 0.5, 0.5, 0.5], ["Pd", "4c", 0.25, 0.25, 0.25], ["Cu", "4d", 0.75, 0.75, 0.75]], "relaxed_in": "r²SCAN", "before_relaxation": {"source": "a calculated one from the Open Quantum Materials Database", "space_group": "F-43m", "cell": {"a": 6.589}, "sites": [["Sc", "4a", 0, 0, 0], ["Zr", "4b", 0.5, 0.5, 0.5], ["Pd", "4c", 0.25, 0.25, 0.25], ["Cu", "4d", 0.75, 0.75, 0.75]]}}, "values": {"formation_energy_eV_per_atom": -0.451, "energy_above_hull_meV_per_atom": 85, "cohesive_energy_eV_per_atom": 4.88, "band_gap_eV": 0.0, "states_at_fermi_level_per_eV_per_atom": 0.82, "unenhanced_sommerfeld_coefficient_mJ_per_K2_per_mol_of_atoms": 1.94, "density_g_per_cm3": 7.15, "volume_Å3_per_atom": 17.78, "magnetic_order": "none", "dimensions_of_bonding": 3, "is_polar": false, "nearest_neighbours_Å": {"Sc–Cu": 2.85, "Sc–Pd": 2.85, "Zr–Pd": 2.85}, "neighbours": {"Sc": "4 Pd at 2.85 Å, 4 Cu at 2.85 Å and 6 Zr at 3.29 Å", "Zr": "4 Pd at 2.85 Å, 4 Cu at 2.85 Å and 6 Sc at 3.29 Å", "Pd": "4 Zr at 2.85 Å, 4 Sc at 2.85 Å and 6 Cu at 3.29 Å", "Cu": "4 Sc at 2.85 Å, 4 Zr at 2.85 Å and 6 Pd at 3.29 Å"}, "lowest_mixture_of_other_formulas": [{"formula": "ScPd", "space_group": "Pm-3m", "share_of_atoms": 0.5, "formation_energy_eV_per_atom": -0.908, "structure_is_from": "the Materials Project"}, {"formula": "Zr7Cu10", "space_group": "Cmce", "share_of_atoms": 0.327, "formation_energy_eV_per_atom": -0.183, "structure_is_from": "the Materials Project"}, {"formula": "Zr2Cu", "space_group": "I4/mmm", "share_of_atoms": 0.173, "formation_energy_eV_per_atom": -0.128, "structure_is_from": "the Materials Project"}], "energy_above_that_mixture_meV_per_atom": 85}, "notes_on_the_results": {"notes": ["The formation energy is relative to hcp Sc (ferromagnetic in r²SCAN, unlike the real metal; the moments lower that metal by about 40 meV per Sc atom), ω-Zr (lower in r²SCAN than its usual form), fcc Pd (ferromagnetic in r²SCAN, unlike the real metal; the moments lower that metal by about 10 meV per Pd atom) and fcc Cu.", "No lower state came from starting with parallel or opposed spins."]}, "run_times": {"relaxation_and_ground_state": ["The learned potential PET-MAD, first guess at the structure, which DFT may not use (4 atoms): 11 s on 4 vCPUs (AMD EPYC).", "r²SCAN single point, 13 runs: from 5 s (4 atoms, 8×8×8 k-mesh, light settings) to 26 s (8 atoms, 256 k-points, spin-polarised, light settings) on 4 vCPUs (Intel Xeon), summing to 2.6 min.", "r²SCAN relaxation, 2 runs (4 atoms, 4 steps): 10 s (8×8×8 k-mesh) and 16 s (14×14×14 k-mesh) on 4 vCPUs (Intel Xeon).", "r²SCAN single point with band energies (4 atoms, 9×9×9 k-mesh, bands at 108 k-points): 11 s on 4 vCPUs (Intel Xeon).", "Together these used 14 vCPU-minutes."]}}